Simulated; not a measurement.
{"formula": "Mg2Ag8Sn", "space_group": "C2/m", "property": "electric field gradients and quadrupole couplings", "method": {"name": "r²SCAN", "program": "dft", "known_error": "In our tests on 74 crystals, 83 quadrupole couplings of various elements lay typically 10% from the measured ones, and within 25% four times in five, though small ones can be far off."}, "notes": ["The gradients are for atoms at rest. Vzz is the tensor's principal value of largest size. A coupling is the size of eQVzz/h, for the isotope's tabulated quadrupole moment Q (Stone, IAEA, INDC(NDS)-0833, 2021). A site's number counts its element's sites in the structure's order.", "Spin–orbit coupling is left out, which can move the gradients at and beside Sn. In our tests it moved some heavy elements' by next to nothing, and Bi's in Bi₂Se₃ by over half.", "The remaining notes are on the crystal's structure and ground state.", "r²SCAN puts grey tin, the reference for Sn, about 0.1 eV per atom too far below white tin, the metal (against the real difference in Mehl et al., arXiv:2010.07168). So a metal's formation energy can be about 0.1 eV too high for each Sn atom, as our fit to measured intermetallics also finds, with a wide scatter. That changes its energy above the hull only where elemental Sn is a competing phase."], "caution": "Some of these results are doubtful; see the notes after them.", "values": {"sites": {"Mg": {"Vzz_1e21_V_per_m2": 0.26, "asymmetry": 0.53, "Vzz_axis": "at 25° to its shortest bond (to Ag)", "isotope": "25Mg", "quadrupole_coupling_size_MHz": 1.27, "highest_NQR_line_MHz": 0.362}, "Ag1": {"Vzz_1e21_V_per_m2": 2.67, "asymmetry": 0.39}, "Ag2": {"Vzz_1e21_V_per_m2": 1.54, "asymmetry": 0.89}, "Ag3": {"Vzz_1e21_V_per_m2": -3.8, "asymmetry": 0.2}, "Ag4": {"Vzz_1e21_V_per_m2": 1.67, "asymmetry": 0.57}, "Sn": {"Vzz_1e21_V_per_m2": null}}}, "structure": {"cell": {"a": 14.874, "b": 4.211, "c": 6.569, "beta": 105.5}, "sites": [["Mg", "4i", 0.2776, 0, 0.3515], ["Ag", "4i", 0.0944, 0, 0.4555], ["Ag", "4i", 0.1811, 0, 0.9073], ["Ag", "4i", 0.3571, 0, 0.81], ["Ag", "4i", 0.4571, 0, 0.2792], ["Sn", "2a", 0, 0, 0]], "relaxed_in": "r²SCAN", "starting_structure": "a calculated one from the Alexandria database"}, "ground_state": {"method": "r²SCAN", "program": "dft", "energy_above_hull_meV_per_atom": 27, "magnetic_order": "none"}, "notes_on_the_results": {"notes": ["In 10²¹ V/m², Vzz comes out as −1.57 (asymmetry 0.65) at Sn. That isn't given as a value, since it changes much with the k-points.", "At Mg, a coarser mesh of k-points changes the gradient by 18%.", "At Ag1, Ag2, Ag3 and Ag4, a coarser mesh of k-points may change the gradient by up to a quarter, or by 0.04 × 10²¹ V/m² where it is small.", "Where the asymmetry is near 1, Vzz's sign and axis say little."]}, "run_times": {"this_property": ["r²SCAN single point with electric field gradients, 2 runs (11 atoms): 11 s (450 k-points) and 44 s (1,024 k-points) on 16 vCPUs."]}}